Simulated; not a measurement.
{"material": "amorphous SiO₂/largely crystalline HfO₂ with an oxide layer of 50% Ag and 50% Ge", "family": "dipole layers between amorphous silica and largely crystalline hafnia", "design": {"dopant": "Ag", "codopant": "Ge", "share": 50}, "added_cations_1e14_per_cm2": {"Ag": 3.63, "Ge": 3.63}, "method": "Learned potentials made this structure. NEP89 quenched the two films, and PET-MAD relaxed them, and then, with every mass set to 25 u, melted the middle of the stack at 5000 K, held it at 3200 K for 4.5 ps, cooled it to 1400 K in 9 ps and then to 100 K, and relaxed it. r²SCAN at 500 eV (PAW, Γ point, dipole correction) then relaxed it for up to 12 steps, towards 0.12 eV/Å. Atoms tagged 0 stayed where the potentials put them, and those tagged 2 moved as one body. The undoped stacks' and crystalline oxides' values were calculated beforehand in the DFT code, with the same PAW files. A threshold shift is the vacuum step of a blank, which is the same stack with a layer of HfO₂, less this stack's.", "check_against_measurements": "This method missed its check: for six elements, differences between mean shifts were 0.32 V off, where 0.25 was allowed and predicting no change gives 0.44. That supports a large change's direction, and not its size. The other quantities are unchecked. No measured shift was compared for Ag. No measured shift was compared for Ge.", "limits": "There is no silicon channel, gate metal or fixed charge, and the layer was put at the interface by hand. The potentials have no explicit long-range electrostatics. PET-MAD's energies favour large dipoles more than r²SCAN's do, so it probably exaggerates differences between layers. The slab's free faces can set its gap. The melt's height is fixed by an assumed volume for each oxide, which the added thickness mostly repeats.", "note": "This is one small glass. Its step scatters from glass to glass by 0.6 to 1.2 V, depending on the layer, so only the mean of many is a prediction. A state's shares are as the DFT code divides it among the atoms, and another division would give other shares.", "zero_of_the_shifts": "The blank only adds HfO₂ to HfO₂, which should shift nothing, yet its vacuum step lies 0.26 ± 0.05 V from that of the stack with no layer, for an unknown cause. So the zero of these shifts is unsure by about that much, and those from the blank were mostly more negative than the measured ones.", "threshold_shift_of_all_cells_V": {"mean": -0.768, "standard_error": 0.079, "cells": 123, "mean_from_the_stack_with_no_layer": -0.512}, "r2SCAN": {"vacuum_step_hafnia_less_silica_eV": -1.154, "slab_gap_eV": 2.398, "highest_filled_state_shares": {"O": 0.41, "Si": 0.01, "Hf": 0.01, "Ag": 0.57, "Ge": 0.0}, "lowest_empty_state_shares": {"O": 0.4, "Si": 0.01, "Hf": 0.04, "Ag": 0.52, "Ge": 0.04}, "threshold_shift_V": -0.464, "largest_force_left_eV_per_angstrom": 0.084, "dopants": {"Ag": {"effective_coordination_number": 2.79, "oxygen_bond_angstrom": 2.295, "share_of_its_oxygens_on_Si": 0.1, "share_of_its_oxygens_on_Hf": 0.9}, "Ge": {"effective_coordination_number": 3.95, "oxygen_bond_angstrom": 1.768, "share_of_its_oxygens_on_Si": 0.08, "share_of_its_oxygens_on_Hf": 0.69}}, "Si_O_Si_bridges": 47, "oxygens_on_one_Si": 2, "O_O_bonds": 0}, "structure_from_the_learned_potentials": {"cell_angstrom": [10.5, 10.5, 29.0], "elements": "O O O O Si O Si O O O O O Si O O Si Si Si O Si Si O O O Si O Si O O Si O O O Si O O O O O Si Si O O Si O O O O O Si Si O O O O O O Si Si O Si O O O Si Si O O Si O O Si O O Hf Hf O O O O O O O O O Hf Hf O Hf O Hf Hf Hf Hf O O Hf O Hf O O O O O O O O Hf Hf O Hf Hf Hf O O O Hf O O O O O O Hf O Hf O O O O O O Hf Hf O O O Hf O O O O Hf Hf Ag O O Ag O O Ge O Ag Ge Ge O O O O O Ag Ge", "tags": "101100001101111010111001000011101101111100010001011101000000111001010010112112121122211212111222212212111212222211222221211211111212212111122212111111111111111111", "positions_angstrom": [[4.527, 8.201, 10.102], [8.443, 6.073, 7.88], [6.374, 5.178, 12.566], [5.476, 9.921, 11.976], [9.724, 2.888, 8.361], [2.887, 0.908, 8.065], [4.263, 3.494, 7.033], [10.034, 6.24, 5.87], [0.95, 9.323, 10.072], [1.198, 0.19, 12.342], [4.219, 4.968, 6.366], [10.255, 6.575, 10.167], [3.473, 1.8, 9.351], [4.765, 5.653, 10.473], [1.116, 5.216, 12.111], [7.697, 0.242, 5.891], [1.269, 1.716, 11.762], [8.454, 5.959, 6.246], [6.594, 10.382, 14.958], [2.181, 4.4, 13.035], [4.929, 5.724, 12.089], [3.634, 6.554, 8.228], [2.22, 6.694, 6.064], [1.892, 2.803, 12.796], [1.938, 1.7, 6.979], [7.77, 4.581, 5.656], [6.352, 8.117, 6.15], [4.83, 7.526, 6.006], [7.982, 5.631, 10.477], [6.058, 0.429, 10.831], [8.289, 3.548, 11.877], [3.028, 2.708, 6.277], [8.915, 8.818, 9.093], [9.149, 5.698, 9.329], [8.655, 2.882, 7.173], [8.922, 2.08, 9.52], [4.829, 7.3, 12.542], [3.748, 4.784, 12.683], [2.222, 1.856, 10.427], [8.665, 2.187, 11.116], [7.491, 9.409, 8.534], [9.236, 10.458, 5.447], [0.541, 7.594, 7.964], [1.464, 9.264, 11.632], [6.641, 9.567, 5.418], [3.904, 3.24, 8.625], [10.012, 4.357, 8.996], [6.652, 9.92, 9.759], [6.643, 8.289, 7.733], [3.823, 6.777, 9.771], [7.915, 5.098, 12.031], [3.026, 9.136, 11.937], [7.672, 0.173, 7.525], [0.767, 7.897, 12.181], [0.144, 10.117, 7.732], [0.609, 8.67, 5.563], [5.844, 3.1, 6.862], [0.024, 8.908, 8.812], [0.727, 7.261, 6.364], [7.322, 1.73, 5.338], [0.965, 6.567, 11.243], [2.069, 4.743, 14.594], [2.362, 6.728, 10.452], [1.306, 0.767, 5.807], [0.179, 10.134, 6.102], [4.517, 8.65, 11.674], [0.671, 2.4, 7.78], [8.917, 5.779, 13.126], [3.73, 6.478, 6.63], [7.495, 7.1, 5.604], [4.81, 1.257, 10.144], [7.357, 3.101, 6.245], [7.482, 5.504, 19.779], [5.424, 0.392, 17.783], [7.398, 7.176, 23.234], [1.143, 3.554, 19.518], [10.362, 8.862, 19.985], [8.546, 1.927, 23.661], [2.255, 1.843, 19.739], [8.872, 3.678, 21.848], [4.976, 1.896, 19.951], [10.428, 0.232, 18.048], [3.296, 5.423, 23.659], [0.899, 3.674, 21.656], [0.86, 8.926, 23.614], [1.352, 0.009, 19.423], [8.948, 1.968, 18.395], [8.548, 8.925, 23.662], [6.424, 3.738, 19.592], [6.147, 3.679, 21.649], [3.991, 8.954, 17.753], [3.835, 1.952, 18.259], [1.161, 7.061, 19.543], [7.399, 3.677, 23.235], [3.302, 8.93, 23.658], [6.106, 8.928, 23.603], [4.738, 8.929, 22.128], [0.189, 7.152, 15.016], [9.99, 8.927, 22.139], [3.301, 1.927, 23.657], [7.845, 7.213, 18.06], [3.618, 3.677, 21.841], [4.679, 1.964, 16.081], [4.646, 7.012, 18.223], [5.019, 9.06, 19.78], [3.622, 7.177, 21.848], [8.793, 5.406, 16.058], [4.738, 1.929, 22.128], [7.402, 0.176, 23.235], [0.857, 1.928, 23.616], [9.989, 1.928, 22.14], [2.151, 3.675, 23.238], [6.464, 0.16, 19.599], [2.506, 8.481, 16.359], [8.871, 7.18, 21.843], [6.101, 5.428, 23.606], [2.151, 7.177, 23.239], [6.148, 7.175, 21.647], [0.9, 7.18, 21.655], [5.104, 3.787, 18.05], [3.621, 0.18, 21.841], [2.3, 5.347, 19.915], [7.51, 1.978, 19.851], [2.156, 0.176, 23.24], [7.541, 7.522, 14.539], [6.317, 7.223, 19.506], [10.328, 3.577, 17.926], [10.194, 2.041, 20.012], [7.937, 0.193, 18.2], [0.854, 5.431, 23.607], [7.655, 1.983, 16.296], [8.544, 5.43, 23.658], [4.735, 5.426, 22.13], [3.704, 5.258, 18.46], [6.105, 1.93, 23.602], [2.358, 8.635, 19.246], [10.213, 5.472, 19.843], [8.893, 5.451, 18.235], [7.546, 8.898, 19.868], [8.874, 0.177, 21.849], [0.9, 0.176, 21.659], [6.149, 0.176, 21.649], [8.995, 8.973, 18.369], [9.985, 5.43, 22.134], [3.826, 3.686, 15.282], [7.861, 3.745, 18.121], [2.586, 3.545, 17.962], [6.887, 4.095, 15.723], [5.002, 5.374, 20.069], [8.714, 9.091, 16.296], [9.016, 6.543, 14.743], [2.865, 0.208, 17.961], [0.735, 3.996, 16.047], [7.088, 8.807, 15.659], [1.214, 7.338, 16.456], [10.168, 1.937, 11.657], [5.674, 8.564, 16.621], [10.459, 7.446, 17.807], [7.329, 1.275, 11.411], [2.002, 6.156, 17.538], [9.417, 0.651, 15.631], [6.164, 1.045, 16.213]]}, "structure_after_r2SCAN": {"cell_angstrom": [10.5, 10.5, 29.0], "elements": "O O O O Si O Si O O O O O Si O O Si Si Si O Si Si O O O Si O Si O O Si O O O Si O O O O O Si Si O O Si O O O O O Si Si O O O O O O Si Si O Si O O O Si Si O O Si O O Si O O Hf Hf O O O O O O O O O Hf Hf O Hf O Hf Hf Hf Hf O O Hf O Hf O O O O O O O O Hf Hf O Hf Hf Hf O O O Hf O O O O O O Hf O Hf O O O O O O Hf Hf O O O Hf O O O O Hf Hf Ag O O Ag O O Ge O Ag Ge Ge O O O O O Ag Ge", "tags": "101100001101111010111001000011101101111100010001011101000000111001010010112112121122211212111222212212111212222211222221211211111212212111122212111111111111111111", "positions_angstrom": [[4.41, 8.176, 10.122], [8.443, 6.073, 7.88], [6.172, 4.989, 12.45], [5.41, 9.88, 11.952], [9.724, 2.888, 8.361], [2.887, 0.908, 8.065], [4.263, 3.494, 7.033], [10.034, 6.24, 5.87], [0.941, 9.324, 10.075], [1.184, 0.201, 12.323], [4.219, 4.968, 6.366], [10.101, 6.597, 10.188], [3.463, 1.801, 9.35], [4.543, 5.6, 10.497], [0.955, 5.228, 12.095], [7.697, 0.242, 5.891], [1.228, 1.715, 11.735], [8.454, 5.959, 6.246], [6.028, 10.034, 14.821], [1.984, 4.427, 13.061], [4.759, 5.678, 12.103], [3.634, 6.554, 8.228], [2.22, 6.694, 6.064], [1.794, 2.827, 12.764], [1.938, 1.7, 6.979], [7.77, 4.581, 5.656], [6.352, 8.117, 6.15], [4.83, 7.526, 6.006], [7.845, 5.503, 10.384], [6.013, 0.369, 10.812], [8.164, 3.439, 11.819], [3.028, 2.708, 6.277], [8.913, 8.845, 9.104], [9.081, 5.658, 9.328], [8.655, 2.882, 7.173], [8.909, 2.046, 9.483], [4.779, 7.258, 12.54], [3.543, 4.861, 12.787], [2.208, 1.864, 10.418], [8.622, 2.107, 11.072], [7.491, 9.409, 8.534], [9.236, 10.458, 5.447], [0.541, 7.594, 7.964], [1.412, 9.254, 11.65], [6.641, 9.567, 5.418], [3.904, 3.24, 8.625], [10.012, 4.357, 8.996], [6.576, 9.862, 9.726], [6.643, 8.289, 7.733], [3.682, 6.768, 9.78], [7.711, 4.966, 11.926], [2.955, 9.068, 12.008], [7.672, 0.173, 7.525], [0.652, 7.917, 12.184], [0.144, 10.117, 7.732], [0.609, 8.67, 5.563], [5.844, 3.1, 6.862], [0.024, 8.908, 8.812], [0.727, 7.261, 6.364], [7.322, 1.73, 5.338], [0.826, 6.587, 11.245], [1.739, 4.687, 14.624], [2.195, 6.746, 10.401], [1.306, 0.767, 5.807], [0.179, 10.134, 6.102], [4.445, 8.61, 11.693], [0.671, 2.4, 7.78], [8.657, 5.682, 13.021], [3.73, 6.478, 6.63], [7.495, 7.1, 5.604], [4.79, 1.244, 10.14], [7.357, 3.101, 6.245], [6.888, 5.151, 19.642], [4.834, 0.042, 17.64], [6.777, 6.815, 23.08], [0.528, 3.2, 19.363], [9.754, 8.512, 19.84], [7.925, 1.566, 23.508], [1.647, 1.493, 19.581], [8.251, 3.317, 21.695], [4.367, 1.538, 19.801], [9.836, -0.13, 17.882], [2.675, 5.062, 23.505], [0.278, 3.313, 21.502], [0.238, 8.565, 23.46], [0.735, -0.344, 19.269], [8.334, 1.62, 18.225], [7.926, 8.564, 23.508], [5.822, 3.391, 19.443], [5.526, 3.318, 21.495], [3.415, 8.612, 17.617], [3.224, 1.592, 18.12], [0.568, 6.706, 19.407], [6.778, 3.316, 23.081], [2.681, 8.569, 23.504], [5.485, 8.567, 23.449], [4.117, 8.568, 21.975], [-0.337, 6.911, 14.915], [9.369, 8.566, 21.986], [2.68, 1.566, 23.504], [7.223, 6.851, 17.906], [2.997, 3.316, 21.687], [4.09, 1.596, 15.92], [4.046, 6.66, 18.083], [4.412, 8.71, 19.631], [3.001, 6.816, 21.695], [8.257, 5.089, 15.922], [4.116, 1.568, 21.974], [6.78, -0.186, 23.081], [0.236, 1.567, 23.463], [9.368, 1.567, 21.987], [1.53, 3.314, 23.085], [5.865, -0.198, 19.459], [1.96, 8.14, 16.236], [8.25, 6.819, 21.69], [5.48, 5.067, 23.452], [1.53, 6.816, 23.086], [5.527, 6.814, 21.493], [0.279, 6.819, 21.501], [4.511, 3.432, 17.889], [3.0, -0.182, 21.688], [1.705, 4.988, 19.779], [6.9, 1.631, 19.68], [1.535, -0.185, 23.086], [6.979, 7.17, 14.408], [5.716, 6.857, 19.361], [9.735, 3.216, 17.75], [9.586, 1.686, 19.852], [7.344, -0.174, 18.072], [0.233, 5.07, 23.453], [7.074, 1.622, 16.202], [7.923, 5.068, 23.504], [4.114, 5.065, 21.977], [3.099, 4.91, 18.315], [5.484, 1.569, 23.448], [1.751, 8.28, 19.109], [9.616, 5.11, 19.685], [8.298, 5.106, 18.089], [6.935, 8.528, 19.726], [8.253, -0.184, 21.695], [0.279, -0.185, 21.506], [5.528, -0.185, 21.495], [8.388, 8.609, 18.235], [9.364, 5.069, 21.98], [3.324, 3.398, 15.284], [7.256, 3.415, 17.967], [1.982, 3.193, 17.816], [6.232, 3.796, 15.737], [4.4, 5.006, 19.914], [8.108, 8.701, 16.166], [8.507, 6.297, 14.676], [2.269, -0.153, 17.833], [0.23, 3.76, 15.881], [6.484, 8.447, 15.514], [0.66, 7.024, 16.354], [10.125, 1.906, 11.62], [5.056, 8.211, 16.445], [9.866, 7.105, 17.672], [7.33, 1.145, 11.379], [1.398, 5.813, 17.426], [8.831, 0.249, 15.473], [5.584, 0.694, 16.078]]}, "run_times": ["melt and quench of 2 cells with the learned potential PET-MAD, 64 runs (162 atoms): 2,078 to 6,622 s each on 4 vCPUs (AMD EPYC, Intel Xeon).", "r²SCAN relaxation, 127 runs (162 atoms): 109 to 910 s each on 16 vCPUs (AMD EPYC, Intel Xeon).", "HSE06 single point, 3 runs (162 atoms): 580 to 706 s each on 16 vCPUs (AMD EPYC)."]}